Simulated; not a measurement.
{"formula": "Bi2MoO6", "space_group": "P4_2/mnm", "property": "orbital make-up of the electronic states", "method": {"name": "r²SCAN, with Löwdin's projections of the states", "program": "our DFT code", "known_error": "In our tests on 61 crystals, our DFT code and VASP agreed within 0.05 eV on a centre and 1 point on a share nine times in ten, but another choice of orbitals often changes a share by 10 to 60% of itself, and typically moves a centre by 0.1 eV, or by 0.3 for an early metal's d and 0.7 for a metal's p."}, "notes": ["Our DFT code projects the states on free atoms' orbitals, made orthogonal by Löwdin's method, and our own script averages over energy, so counts and shares are approximate.", "A shell's centre is the mean energy of the middle 80% of its filled states, over all its element's atoms, and its marks are the means around their 10% and 90% points. Its count includes its share of the bonds, so a formally empty shell has one too.", "What a shell has below the lowest energy that is counted, as in the 2s bands of N, O and F, is left out, so its count can be short.", "Energies are from the valence-band top, and states are counted down to −12 eV, or −17 for Bi 6s. A shell may have gaps between its marks, so its centre is a mean and needn't be a level. Weight in a distant band can pull a mark far out, and the centre too.", "The shares of the highest filled and the lowest empty state are means over any states that are degenerate with them. Those within 0.3 eV can differ, since a flatter band nearby can outweigh that state.", "The rest of the states lies in shells that aren't named, such as most elements' outer s, or in no orbital, as between the atoms. Most metals' empty p shells aren't projected on, so their neighbours' counts and shares take in part of that weight.", "These states are calculated without spin–orbit coupling, which would split Bi 6p.", "The remaining notes are on the crystal's structure and ground state.", "With spin–orbit coupling a gap in r²SCAN is usually too narrow, so it needn't be nearer the real one than the gap without."], "caution": "The crystal's structure or ground state is in some doubt; see the notes after the results.", "values": {"filled_shells": {"Bi 6s": {"electrons_per_atom": 1.8, "centre_eV": -8.56, "lower_mark_eV": -10.4, "upper_mark_eV": -0.9}, "Bi 6p": {"electrons_per_atom": 1.2, "centre_eV": -4.6, "lower_mark_eV": -6.3, "upper_mark_eV": -2.4}, "Mo 4d": {"electrons_per_atom": 3.4, "centre_eV": -4.92, "lower_mark_eV": -6.5, "upper_mark_eV": -2.2}, "O 2p": {"electrons_per_atom": 4.9, "centre_eV": -3.29, "lower_mark_eV": -6.1, "upper_mark_eV": -1.3}}, "shares_within_0.3_eV_of_the_valence_band_top_percent": {"O 2p": 73, "Bi 6s": 20, "Mo 4d": 3, "Bi 6p": 1, "the rest": 2}, "shares_within_0.3_eV_of_the_conduction_band_bottom_percent": {"Mo 4d": 58, "Bi 6p": 21, "O 2p": 18, "the rest": 4}, "shares_of_the_highest_filled_state_percent": {"O 2p": 73, "Bi 6s": 25, "the rest": 2}, "shares_of_the_lowest_empty_state_percent": {"Mo 4d": 58, "Bi 6p": 26, "O 2p": 12, "the rest": 5}}, "structure": {"cell": {"a": 5.029, "c": 10.301}, "sites": [["Bi", "4e", 0, 0, 0.3359], ["Mo", "2a", 0, 0, 0], ["O", "4f", 0.2757, 0.2757, 0], ["O", "8j", 0.3189, 0.3189, 0.3623]], "relaxed_in": "r²SCAN", "starting_structure": "a calculated one from the Alexandria database"}, "ground_state": {"method": "r²SCAN", "program": "our DFT code", "energy_above_hull_meV_per_atom": 152, "magnetic_order": "none"}, "notes_on_the_results": {"notes": ["The remaining notes are on the crystal's structure and ground state.", "The crystal lies 152 meV per atom above another structure of this formula, a measured one (COD 9011351) in space group Pca2_1.", "At its size, the gap in r²SCAN is typically 20 to 40% too narrow, by our tests, and can be under half the real one."]}, "run_times": {"this_property": ["Our DFT code, r²SCAN single point with density of states (18 atoms, 75 k-points, 726-point k-mesh for the density of states): 16 s on 16 vCPUs (AMD EPYC)."]}}